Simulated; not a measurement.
{"formula": "Li4Ca2MgSi2N6", "space_group": "C2/m", "property": "point defect", "of": {"defect": "N vacancy", "site": ["N", "8j", 0.1776, 0.1442, 0.2521]}, "method": {"name": "HSE06 supercell at one k-point, with the atoms held where r²SCAN left them after a search in PBEsol, and corrected for its size", "program": "VASP 6.6.1, with our DFT code for the band gap and the permittivities, and pydefect 0.10.1 for the correction", "known_error": "Seven anion vacancies' levels were 0.5 eV from measured ones on average."}, "notes": ["The remaining notes are on the crystal's structure and ground state.", "The gap in r²SCAN is typically 20 to 30% too narrow, by our tests."], "caution": "Some of these results are doubtful; see the notes after them.", "values": {"host_band_gap_eV": 4.59, "stable_charges": [3, 2, 1, 0, -1, -3], "further_charges_may_be_stable": true, "transition_levels": [{"charges": "+3/+2", "above_valence_band_eV": 0.45, "below_conduction_band_eV": 4.14}, {"charges": "+2/+1", "above_valence_band_eV": 0.91, "below_conduction_band_eV": 3.68}, {"charges": "+1/0", "above_valence_band_eV": 3.67, "below_conduction_band_eV": 0.92}, {"charges": "0/-1", "above_valence_band_eV": 3.86, "below_conduction_band_eV": 0.73}, {"charges": "-1/-3", "above_valence_band_eV": 4.06, "below_conduction_band_eV": 0.52}]}, "structure": {"cell": {"a": 5.876, "b": 9.774, "c": 5.597, "beta": 94.88}, "sites": [["Li", "8j", 0.1611, 0.1711, 0.6244], ["Ca", "4g", 0, 0.3221, 0], ["Mg", "2a", 0, 0, 0], ["Si", "4i", 0.3213, 0, 0.3674], ["N", "4i", 0.378, 0, 0.6873], ["N", "8j", 0.1776, 0.1442, 0.2521]], "relaxed_in": "r²SCAN", "starting_structure": "a calculated one from the Materials Project"}, "ground_state": {"method": "r²SCAN", "program": "our DFT code", "energy_above_hull_meV_per_atom": 0, "magnetic_order": "none"}, "notes_on_the_results": {"notes": ["Charges from +3 to −3 were calculated, in a supercell of 90 atoms whose images lie 9.8 Å apart. There, at one mean-value k-point, away from Γ, VASP relaxed 19 defect structures with PBEsol, and then, with r²SCAN, the best at each charge that the defect held. A relaxation stops, often at its first step in the second functional, once it is predicted to gain under 4 meV more in the first or 8 meV in the second, and that gain is counted. One that runs out of steps may have up to 50 meV left. The size correction (after Kumagai and Oba) uses a static permittivity of 10 to 31 by axis. Of two sites it is on the one that is lowest at a charge of +3, by 0.12 eV in PBEsol. Its other charges were started only there, and on another site its levels may differ.", "VASP then ran HSE06 on seven of the defect's structures and on the perfect cell, with the atoms held. Those are the states that were stable in r²SCAN or might become so, and the hybrid hasn't tested any other charge. The valence-band top is the perfect cell's highest level, moved by r²SCAN's step from its k-point to the true top, and the gap of 4.6 eV is HSE06's by our DFT code.", "As the Fermi level rises through the gap, the defect's charge seems to go from +3 to +2, then +1, then 0, then −1, then −3. (+3/+2) lies 0.45 eV above the valence-band top and 4.14 eV below the conduction-band bottom. (+2/+1) lies 0.91 eV above the valence-band top and 3.68 eV below the conduction-band bottom. (+1/0) lies 3.67 eV above the valence-band top and 0.92 eV below the conduction-band bottom. (0/−1) lies 3.86 eV above the valence-band top and 0.73 eV below the conduction-band bottom. (−1/−3) lies 4.06 eV above the valence-band top and 0.52 eV below the conduction-band bottom. It takes more than one electron at once (negative U), and there the charge −2 lies 0.17 eV higher.", "Counting from the valence-band top, the study from r²SCAN's energies, in the same gap, has (+3/+2) at 0.45 eV; (+2/+1) at 1.00 eV; (+1/0) at 3.62 eV; (0/−1) at 3.87 eV; (−1/−3) at 4.08 eV.", "At a charge of +3, its nearest Si (at first 1.74 Å away) moves about 0.4 Å outwards, and its nearest Li (at first 2.11 Å away) moves about 0.2 Å outwards. At a charge of +2, with one unpaired electron and 63% of the atoms' spin on three N and one Si, its nearest Si (at first 1.74 Å away) moves about 0.2 Å outwards, and its nearest Li (at first 2.11 Å away) moves about 0.1 Å outwards. At a charge of +1, its nearest Si (at first 1.74 Å away) moves by under 0.05 Å on average, and its nearest Li (at first 2.11 Å away) moves about 0.1 Å outwards. At a charge of 0, with one unpaired electron and 53% of the atoms' spin on two Ca, one Mg and one Li, its nearest Si (at first 1.74 Å away) moves about 0.15 Å inwards, and its nearest Li (at first 2.11 Å away) moves about 0.1 Å outwards. At a charge of −1, its nearest Si (at first 1.74 Å away) moves about 0.45 Å inwards, and its nearest Li (at first 2.11 Å away) moves about 0.3 Å outwards.", "The study in r²SCAN has these doubts, which the hybrid hasn't tested. A separate search, for the crystal's doping limits, found this defect lower, with a formation energy at the valence-band top of 6.28 eV at a charge of −1 and 19.24 eV at −4, though perhaps on another site. So a stable charge or a level may be missing or wrong here.", "The charge 0 is stable by only 0.09 eV, which is within this method's error, so it may not be stable at all. In the study in r²SCAN, the last hole at a charge of +3 is bound hardly more deeply, if at all, than one that traps itself in the perfect crystal, which gains 0.39 eV with its self-interaction avoided. So it may belong or pass to the host, and that charge may not be stable. HSE06 often makes so wide a gap too narrow, by a few tenths of an eV or, in the widest, by over 2 eV, so levels may lie further from one edge or both than is given, and one just inside the true gap may be missed."]}, "run_times": {"this_property": ["Our DFT code, r²SCAN single point (15 atoms, 60 k-points): 8 s on 4 vCPUs (AMD EPYC).", "Our DFT code, HSE06 single point with band energies (15 atoms, 36 k-points, bands at 5 k-points): 34 s on 16 vCPUs (AMD EPYC).", "Our DFT code, r²SCAN single point with band energies (15 atoms, 126 k-points, bands at 4 k-points): 12 s on 4 vCPUs (AMD EPYC).", "Our DFT code, r²SCAN DFPT Γ-point phonons, permittivity and Born charges with their ground state (15 atoms, 60 k-points, further k-points of its own for the field's response): 26 s on 16 vCPUs (AMD EPYC).", "Our DFT code, r²SCAN DFPT Γ-point phonons with their ground state (15 atoms, 240 k-points): 39 s on 16 vCPUs (AMD EPYC).", "pydefect, finite-size charge corrections, 29 runs: 2 to 4 s each on 4 vCPUs, summing to 75 s.", "Its runs, timed or not, include those on the perfect crystal, and the semilocal search for the defect's structures."]}}